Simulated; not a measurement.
{"formula": "ZnGeP2", "space_group": "I-42d", "property": "lattice thermal conductivity", "of": {"temperature_K": 600}, "method": {"name": "the phonons' Boltzmann equation with three-phonon, four-phonon and isotope scattering, and wave-like tunnelling between branches, on forces from r²SCAN", "program": "The DFT code, phono3py 4.13 and FourPhonon 1.3, with our own scripts for the force constants", "known_error": "In our test of r²SCAN near 300 K on 44 crystals that are bonded in three dimensions, it lay typically 13% above single crystals' measured values and 50% above polycrystals', and one in ten was off by a factor of 2."}, "notes": ["The crystal is taken as perfectly ordered, and any mixing of its elements on one kind of site, as in a solid solution, would usually lower the conductivity, and greatly if their masses differ widely.", "The conductivity is a mean over directions, for the perfect lattice as it is at 0 K, whether or not that survives to this temperature.", "The force constants were fitted to the forces in 140 randomly displaced supercells, with Born charges found by perturbation theory with r²SCAN.", "The strongest bonds set the cubic forces' share, which says little of a loosely held atom.", "The carriers' medians are weighted by the heat that each mode carries, and that of the free path needn't be the product of the other two. These medians follow whichever modes still carry the heat, so more scattering can raise them.", "Branches are counted from the lowest at each wavevector.", "The phonons' mesh has 1,210 wavevectors, and a listed mode's share of the heat is that of all its equivalent wavevectors together. The modes nearest Γ also stand for the longer waves that the mesh misses, so their shares, and those of the lowest frequencies, depend on the mesh. The four-phonon rates are sampled at random, so the lifetime and share of a mode that is scattered mostly that way can be far off.", "Tunnelling between branches is in the conductivity, and is left out of the shares of the heat and of the medians. Tunnelling isn't calculated again for any figure in grains, with one isotope or without four-phonon scattering.", "The grains' walls are taken to scatter every phonon.", "Wavevectors q are in the reciprocal axes of the conventional cell.", "The remaining notes are on the crystal's structure and ground state.", "The gap in r²SCAN is typically 20 to 30% too narrow, by our tests."], "caution": "The crystal's structure or ground state is in some doubt; see the notes after the results.", "values": {"conductivity_W_per_m_K": 18, "conductivity_by_axis_W_per_m_K": {"a": 18, "b": 18, "c": 18}, "isotopically_pure_conductivity_W_per_m_K": 19, "conductivity_in_100_nm_grains_W_per_m_K": 7.3, "lattice_thermal_diffusivity_mm2_per_s": 9.2, "isochoric_heat_capacity_MJ_per_m3_K": 2.01, "heat_carriers": {"median_free_path_nm": 210, "median_speed_km_per_s": 3.3, "median_lifetime_ps": 51, "percent_of_heat_capacity_that_carries_half_the_heat": 0.76}, "frequency_below_which_heat_is_carried_cm-1": {"50%": 58, "90%": 112}, "percent_of_heat_by_frequency_cm-1": {"0 to 40": 26, "40 to 60": 28, "60 to 80": 25, "80 to 100": 10, "100 to 120": 3, "120 to 140": 3, "140 to 160": 3, "over 160": 3}, "percent_of_heat_by_branch": {"1": 34, "2": 27, "3": 26, "4": 1, "5": 1, "6": 1, "7 to 24": 9}, "modes_that_carry_the_most_heat": [{"branch": 3, "at": "q = (1/11, 0, 0)", "equivalent_wavevectors": 4, "frequency_cm-1": 32, "speed_km_per_s": 5.7, "lifetime_ps": 230, "percent_of_heat": 6.2}, {"branch": 3, "at": "q = (1/11, 0, 1/5)", "equivalent_wavevectors": 8, "frequency_cm-1": 51, "speed_km_per_s": 5.9, "lifetime_ps": 86, "percent_of_heat": 4.6}, {"branch": 1, "at": "q = (1/11, 0, 1/5)", "equivalent_wavevectors": 8, "frequency_cm-1": 24, "speed_km_per_s": 2.8, "lifetime_ps": 340, "percent_of_heat": 4.2}, {"branch": 3, "at": "q = (0, 0, 1/5)", "equivalent_wavevectors": 2, "frequency_cm-1": 35, "speed_km_per_s": 5.5, "lifetime_ps": 190, "percent_of_heat": 2.9}, {"branch": 3, "at": "q = (1/11, 1/11, 0)", "equivalent_wavevectors": 4, "frequency_cm-1": 49, "speed_km_per_s": 5.9, "lifetime_ps": 88, "percent_of_heat": 2.2}, {"branch": 1, "at": "q = (2/11, 1/11, 1/5)", "equivalent_wavevectors": 16, "frequency_cm-1": 44, "speed_km_per_s": 3.2, "lifetime_ps": 94, "percent_of_heat": 2.1}, {"branch": 3, "at": "q = (1/11, 1/11, 1/5)", "equivalent_wavevectors": 8, "frequency_cm-1": 65, "speed_km_per_s": 6.2, "lifetime_ps": 40, "percent_of_heat": 2.0}, {"branch": 1, "at": "q = (1/11, 1/11, 0)", "equivalent_wavevectors": 4, "frequency_cm-1": 23, "speed_km_per_s": 2.9, "lifetime_ps": 330, "percent_of_heat": 2.0}], "heat_capacity_weighted_anharmonic_linewidth_percent_of_frequency": 1.6, "cubic_forces_at_classical_thermal_displacements_percent_of_harmonic": 23, "four_phonon_percent_of_heat_carrying_phonons_scattering": 16, "tunnelling_percent_of_conductivity": 1}, "structure": {"cell": {"a": 5.447, "c": 10.73}, "sites": [["Zn", "4a", 0, 0, 0], ["Ge", "4b", 0, 0, 0.5], ["P", "8d", 0.2542, 0.25, 0.125]], "relaxed_in": "r²SCAN", "starting_structure": "a measured one from the Crystallography Open Database"}, "measured": ["The measured thermal conductivity of the lattice is 36 W/(m K), along c, at 300 K, on a single crystal (quoted by Toher et al., arXiv:1407.7789, 2014).", "The measured thermal conductivity of the lattice is 35 W/(m K), in the basal plane, at 300 K, on a single crystal (quoted by Toher et al., arXiv:1407.7789, 2014).", "Defects scatter too, so a real sample's value tends to lie below a perfect crystal's."], "ground_state": {"method": "r²SCAN", "program": "dft", "energy_above_hull_meV_per_atom": 0, "magnetic_order": "none"}, "notes_on_the_results": {"notes": ["The conductivity would be 21% higher without four-phonon scattering, and 1% lower in the relaxation-time approximation.", "Our own correction for the longest sound waves, which phono3py's mesh samples poorly, gives 13% of the conductivity.", "A separate calculation of its harmonic spectrum, by frozen waves, found no imaginary mode at its own wavevectors.", "The remaining notes are on the crystal's structure and ground state.", "Learned potentials relaxed some other structures of this formula and put them higher, and DFT didn't calculate them, so one may still be lower."]}, "run_times": {"this_property": ["Drawing of randomly displaced supercells: 1 s on 4 vCPUs (AMD EPYC).", "r²SCAN single point, 70 runs: from 8 s (40 atoms, 9 k-points) to 27 s (40 atoms, 12 k-points) on 16 vCPUs, summing to 16 min.", "r²SCAN single point, 74 runs: from 10 s (24 atoms, 12 k-points) to 49 s (40 atoms, 2×2×2 k-mesh) on 4 vCPUs (AMD EPYC), summing to 27 min.", "r²SCAN DFPT permittivity and Born charges with their ground state (8 atoms, 5×5×5 k-mesh, 6×6×6 k-mesh for the field's response in a reduced basis): 2.5 min on 16 vCPUs (Intel Xeon).", "phono3py and FourPhonon, phonon Boltzmann transport with three-phonon scattering and randomly sampled four-phonon processes, after a fit of force constants to given forces (8 atoms, 1,210 three-phonon q-points): 3.5 min on 16 vCPUs (AMD EPYC).", "Together these used 7.6 vCPU-hours."]}}